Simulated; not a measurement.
{"formula": "Pd4In3Ga", "space_group": "R3", "property": "electric field gradients and quadrupole couplings", "method": {"name": "r²SCAN", "program": "our DFT code", "known_error": "In our tests on 74 crystals, 83 quadrupole couplings of various elements lay typically 10% from the measured ones, and within 25% four times in five, though small ones can be far off."}, "notes": ["The gradients are for atoms at rest. Vzz is the tensor's principal value of largest size. A coupling is the size of eQVzz/h, for the isotope's tabulated quadrupole moment Q (Stone, IAEA, INDC(NDS)-0833, 2021). A site's number counts its element's sites in the structure's order.", "Spin–orbit coupling is left out, which can move the gradients at and beside In. In our tests it moved some heavy elements' by next to nothing, and Bi's in Bi₂Se₃ by over half."], "caution": "Some of these results are doubtful; see the notes after them.", "values": {"sites": {"Pd1": {"Vzz_1e21_V_per_m2": 0.45, "asymmetry": 0.0, "isotope": "105Pd", "quadrupole_coupling_size_MHz": 7.16, "highest_NQR_line_MHz": 2.15}, "Pd2": {"Vzz_1e21_V_per_m2": -1.3, "asymmetry": 0.95, "isotope": "105Pd", "quadrupole_coupling_size_MHz": 20.8, "highest_NQR_line_MHz": 5.55}, "In": {"Vzz_1e21_V_per_m2": -8.46, "asymmetry": 0.28, "isotope": "115In", "quadrupole_coupling_size_MHz": 158, "highest_NQR_line_MHz": 26.2}, "Ga": {"Vzz_1e21_V_per_m2": -7.63, "asymmetry": 0.0, "Vzz_axis": "along c (towards a neighbouring Pd)", "isotope": "69Ga", "quadrupole_coupling_size_MHz": 31.6, "highest_NQR_line_MHz": 15.8}}}, "structure": {"cell": {"a": 7.388, "c": 8.709}, "sites": [["Pd", "3a", 0, 0, 0], ["Pd", "9b", 0.0318, 0.7731, 0.4944], ["In", "9b", 0.1095, 0.3969, 0.9155], ["Ga", "3a", 0, 0, 0.7078]], "relaxed_in": "r²SCAN", "starting_structure": "a calculated one from the Open Quantum Materials Database"}, "ground_state": {"method": "r²SCAN", "program": "our DFT code", "energy_above_hull_meV_per_atom": 20, "magnetic_order": "none"}, "notes_on_the_results": {"notes": ["By Löwdin's projections, Ga's p orbital along the axis of Vzz holds 0.81 electrons, and the two across it 0.66 each on average. These counts move charge from anions to cations, so they compare only between sites with like neighbours, and to about 0.03 electron. In our tests an imbalance of under 0.2 electron followed the gradient poorly.", "The gradient at Pd1 and Pd2 is what is left of large parts that cancel. In our repeats of gradients over 0.3 × 10²¹ V/m² that passed our other checks, our DFT code's and VASP's sizes differed by over a quarter at 3 of 36 sites of Pd and 12 of 55 of Pt.", "At Pd1, Pd2 and In, a coarser mesh of k-points may change the gradient by up to a quarter, or by 0.04 × 10²¹ V/m² where it is small.", "Where the asymmetry is near 1, Vzz's sign and axis say little."]}, "run_times": {"this_property": ["Our DFT code, r²SCAN single point with electric field gradients, 2 runs (8 atoms): 28 s (1,458 k-points) and 61 s (3,456 k-points) on 16 vCPUs (AMD EPYC).", "Our DFT code, r²SCAN single point (8 atoms, 686 k-points): 59 s on 4 vCPUs (AMD EPYC).", "Together these used 28 vCPU-minutes."]}}